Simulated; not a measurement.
{"formula": "K2Zn2TeO6", "space_group": "C2/m", "property": "refractive index and optical absorption", "method": {"name": "r²SCAN by independent particles, moved to HSE06's gap, without excitons, local fields, phonons or spin–orbit coupling", "program": "dft", "known_error": "In our tests on 54 crystals with direct gaps over 1.2 eV, it missed the refractive index measured below the gap by 3% on average, while Abbe numbers were about a quarter too high, and absorption near the edge was often only half the measured."}, "notes": ["If p, d or f levels of Te form a band edge, spin–orbit coupling mixes them, which can brighten a weak or forbidden transition, though not one that parity forbids, and can shrink the spread between polarisations.", "The remaining notes are on the crystal's structure and ground state.", "The gap in r²SCAN is typically 20 to 30% too narrow, by our tests."], "values": {"refractive_index_at_long_wavelengths": 1.76, "electronic_permittivity": 3.11, "refractive_index_at_589_nm": 1.79, "refractive_index_at_589_nm_by_polarisation": {"perpendicular to the ab plane": 1.74, "along a": 1.81, "along b": 1.81}, "birefringence_at_long_wavelengths": 0.064, "birefringence_at_589_nm": 0.068, "abbe_number": 45, "onset_of_direct_absorption_at_1_per_μm_eV": 5.02, "onset_above_band_gap_eV": 0.99, "onset_of_direct_absorption_at_10_per_μm_eV": 5.59, "direct_absorption_at_589_nm_per_μm": 0, "efficiency_of_an_ideal_solar_cell_0.5_μm_thick_by_direct_absorption_percent": 0.0}, "structure": {"cell": {"a": 5.403, "b": 9.171, "c": 6.528, "beta": 108.76}, "sites": [["K", "4g", 0, 0.1765, 0], ["Zn", "4h", 0, 0.3348, 0.5], ["Te", "2c", 0, 0, 0.5], ["O", "4i", 0.2405, 0, 0.3322], ["O", "8j", 0.2139, 0.1543, 0.6739]], "relaxed_in": "r²SCAN", "starting_structure": "a calculated one, made by putting other elements into a structure from the Materials Project or the Crystallography Open Database and relaxing it with the learned potential PET-OMat"}, "ground_state": {"method": "r²SCAN", "program": "dft", "energy_above_hull_meV_per_atom": 2, "magnetic_order": "none"}, "notes_on_the_results": {"notes": ["Every transition is moved up by 1.21 eV, which makes the least direct gap 4.11 eV, as in HSE06. The band gap in HSE06 is 4.03 eV, and without phonons nothing is absorbed between the two.", "The transition across r²SCAN's least direct gap, at Γ, is forbidden or nearly so: its Kane energy 2|p|²/m is under 0.01 eV. The first transition at that point whose mean Kane energy is 1 eV or more lies 1.20 eV higher.", "Direct absorption that is under 1 per μm, but can still matter in a thick piece, begins at the least direct gap of 4.11 eV.", "Some polarisation reaches 1 per μm at 4.85 eV, and at 5.35 eV all of them do, a spread of 0.49 eV. The first polarisation lies along b and the last at 35° from c, 90° apart.", "Up to 11 eV, the mean ε₂, smoothed by 0.1 eV, has peaks of 1.7 at 6.7 eV and 4.1 at 9.4 eV.", "The onsets share the error of HSE06's gap. In our tests on crystals other than halides to which it gave 4 to 6 eV, HSE06 missed 14 measured band gaps by 0.4 eV on average, nearly always too narrow, and 28 edges of absorption by as much, either way."]}, "run_times": {"this_property": ["HSE06 single point with band energies (11 atoms, 63 k-points, bands at 6 k-points): 9 s on 16 vCPUs (AMD EPYC).", "r²SCAN single point with independent-particle optics (11 atoms, 108 k-points, 81 bands, k·p interpolation between the k-points): 53 s on 4 vCPUs (Intel Xeon).", "r²SCAN single point with independent-particle optics (11 atoms, 108 k-points, 1 k-point for the optics, 18 empty bands): 13 s on 4 vCPUs (Intel Xeon).", "Together these used 6.8 vCPU-minutes."]}}